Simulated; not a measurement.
{"formula": "WRhPt3", "space_group": "C2/c", "property": "electric field gradients and quadrupole couplings", "method": {"name": "r²SCAN", "program": "dft", "known_error": "These runs use's own PAW data, which differ from the ground state's."}, "notes": ["The gradients are for atoms at rest. Vzz is the tensor's principal value of largest size. A site's number counts its element's sites in the structure's order.", "Spin–orbit coupling is left out, which can move the gradients at and beside W and Pt. In our tests it moved some heavy elements' by next to nothing, and Bi's in Bi₂Se₃ by over half."], "caution": "Some of these results are doubtful; see the notes after them.", "structure": {"cell": {"a": 4.793, "b": 13.86, "c": 4.782, "beta": 109.96}, "sites": [["W", "4e", 0, 0.1494, 0.25], ["Rh", "4e", 0, 0.344, 0.25], ["Pt", "4e", 0, 0.5544, 0.25], ["Pt", "4e", 0, 0.7507, 0.25], ["Pt", "4e", 0, 0.9481, 0.25]], "relaxed_in": "r²SCAN", "starting_structure": "a calculated one from the Alexandria database"}, "values": {"sites": {"W": {"Vzz_1e21_V_per_m2": 8.66, "asymmetry": 0.8}, "Rh": {"Vzz_1e21_V_per_m2": -3.94, "asymmetry": 0.45}, "Pt1": {"Vzz_1e21_V_per_m2": -3.29, "asymmetry": 0.63, "Vzz_axis": "along b (along its bonds to Pt and Rh)"}, "Pt2": {"Vzz_1e21_V_per_m2": 3.64, "asymmetry": 0.55, "Vzz_axis": "towards a neighbouring Pt"}, "Pt3": {"Vzz_1e21_V_per_m2": 3.17, "asymmetry": 0.18, "Vzz_axis": "along c"}}}, "ground_state": {"method": "r²SCAN", "program": "dft", "energy_above_hull_meV_per_atom": 34, "magnetic_order": "none"}, "notes_on_the_results": {"notes": ["By Löwdin's projections in the DFT code, Pt1's d orbitals hold 8.90 electrons, and dxy + dx²−y² − (dxz + dyz)/2 − dz² is −0.07, with z along the axis of Vzz; Pt2's d orbitals hold 8.86 electrons, and dxy + dx²−y² − (dxz + dyz)/2 − dz² is +0.02, with z along the axis of Vzz; Pt3's d orbitals hold 8.90 electrons, and dxy + dx²−y² − (dxz + dyz)/2 − dz² is +0.03, with z along the axis of Vzz. These counts move charge from anions to cations, so they compare only between sites with like neighbours, and to about 0.03 electron. A positive imbalance makes Vzz more positive, but uneven p orbitals, which aren't counted, often outweigh it.", "The gradient at Pt1, Pt2 and Pt3 is what is left of large parts that cancel.", "At W and Rh, a coarser mesh of k-points may change the gradient by up to a quarter, or by 0.04 × 10²¹ V/m² where it is small.", "We haven't compared a gradient at W, Pt1, Pt2 and Pt3 with measurement, so the known error doesn't cover it."]}, "run_times": {"this_property": ["r²SCAN single point with electric field gradients (10 atoms, 2,700 k-points): 91 s on 16 vCPUs (Intel Xeon).", "r²SCAN single point with electric field gradients on a coarser k-mesh as a check (10 atoms, 1,512 k-points): 56 s on 16 vCPUs (Intel Xeon).", "r²SCAN single point (10 atoms, 675 k-points): 24 s on 16 vCPUs (AMD EPYC).", "Together these used 46 vCPU-minutes."]}}